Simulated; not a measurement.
{"formula": "HfMn3Rh4", "space_group": "Im-3m", "property": "relaxed structure and formation energy", "method": {"name": "r²SCAN", "program": "dft", "known_error": "On magnetic metals in our tests, it missed measured formation enthalpies by 0.08 eV per atom and volumes by 2% on average. Its competing phases and elements may have used any of our builds. Put on one zero, their energies agreed within 0.13 meV per atom in nine of ten, but about one magnetic run in fifty ended in another state."}, "notes": ["A learned potential took the relaxation's first steps, and DFT finished it. No distortion of lower symmetry was looked for, except any that an order of spins or orbitals brings, so the crystal may be unstable against one.", "The values with spin–orbit coupling rest on a further run, with no atom moved and the spins started along c. All the others leave it out.", "The hull is built from a list of measured and predicted phases of these elements, in the same method. Most of those were relaxed by a learned potential and then loosely by DFT, which in a few left the potential's cell as it was.", "In our tests the cohesive energies of 22 transition metals missed by 0.4 eV per atom on average, and a compound carries its elements' errors in proportion.", "The states at the Fermi level are averaged over about 0.1 eV.", "The formation energy is relative to hcp Hf, antiferromagnetic δ-Mn (lower in r²SCAN than its usual form) and fcc Rh.", "r²SCAN can give a metal moments that are too large, or that the real one lacks, and can choose the wrong order.", "r²SCAN's large moments on Mn made several metals' volumes over 5% too large in our tests."], "structure": {"cell": {"a": 6.187}, "sites": [["Hf", "2a", 0, 0, 0], ["Mn", "6b", 0, 0.5, 0.5], ["Rh", "8c", 0.25, 0.25, 0.25]], "relaxed_in": "r²SCAN", "before_relaxation": {"source": "a calculated one from the Alexandria database", "space_group": "Im-3m", "cell": {"a": 6.218}, "sites": [["Hf", "2a", 0, 0, 0], ["Mn", "6b", 0, 0.5, 0.5], ["Rh", "8c", 0.25, 0.25, 0.25]]}}, "values": {"formation_energy_eV_per_atom": -0.656, "energy_above_hull_meV_per_atom": 9, "cohesive_energy_eV_per_atom": 5.38, "band_gap_eV": 0.0, "states_at_fermi_level_per_eV_per_atom": 0.49, "unenhanced_sommerfeld_coefficient_mJ_per_K2_per_mol_of_atoms": 1.16, "density_g_per_cm3": 10.58, "volume_Å3_per_atom": 14.8, "magnetic_order": "ferromagnetic", "kind_of_order_is_decided_in_this_method": true, "net_moment_μB_per_formula_unit": 13.61, "formation_energy_with_spin_orbit_eV_per_atom": -0.655, "band_gap_with_spin_orbit_eV": 0.0, "states_at_fermi_level_with_spin_orbit_per_eV_per_atom": 0.49, "dimensions_of_bonding": 3, "is_polar": false, "nearest_neighbours_Å": {"Hf–Rh": 2.68, "Mn–Rh": 2.68}, "neighbours": {"Hf": "8 Rh at 2.68 Å and 6 Mn at 3.09 Å", "Mn": "8 Rh at 2.68 Å, 2 Hf at 3.09 Å and 4 Mn at 3.09 Å", "Rh": "2 Hf at 2.68 Å, 6 Mn at 2.68 Å and 6 Rh at 3.09 Å"}, "lowest_mixture_of_other_formulas": [{"formula": "HfMn2Rh3", "space_group": "P-3m1", "share_of_atoms": 0.5, "formation_energy_eV_per_atom": -0.739, "structure_is_from": "our own calculations"}, {"formula": "HfMn5Rh6", "space_group": "C2/m", "share_of_atoms": 0.5, "formation_energy_eV_per_atom": -0.581, "structure_is_from": "our own calculations"}], "energy_above_that_mixture_meV_per_atom": 4}, "notes_on_the_results": {"notes": ["The crystal lies 9 meV per atom above another structure of this formula, one from our own calculations in space group Cmmm. That structure has a formation energy of −0.665 eV per atom and 14.8 Å³ per atom, and is listed with 8 atoms in its primitive cell. On its own mesh of k-points, that structure's gap is zero in r²SCAN."]}, "run_times": {"relaxation_and_ground_state": ["The learned potential PET-OMat, first guess at the structure, which DFT may not use (8 atoms): 9 s on 4 vCPUs (AMD EPYC).", "r²SCAN single point, 6 runs (spin-polarised): from 7 s (8 atoms, 5×5×5 k-mesh) to 19 s (16 atoms, 256 k-points, light settings) on 4 vCPUs (AMD EPYC), summing to 80 s.", "r²SCAN single point, 5 runs (spin-polarised): from 13 s (16 atoms, 256 k-points, light settings) to 54 s (32 atoms, 192 k-points) on 16 vCPUs, summing to 2.8 min.", "r²SCAN relaxation (8 atoms, 7×7×7 k-mesh, spin-polarised, 5 steps): 19 s on 4 vCPUs (AMD EPYC).", "r²SCAN relaxation, 3 runs (spin-polarised): from 28 s (16 atoms, 144 k-points, 5 steps) to 86 s (32 atoms, 192 k-points, 4 steps) on 16 vCPUs (AMD EPYC), summing to 3.0 min.", "r²SCAN single point with band energies (8 atoms, 9×9×9 k-mesh, bands at 72 k-points, spin-polarised): 28 s on 4 vCPUs (AMD EPYC).", "r²SCAN single point with density of states (8 atoms, 6×6×6 k-mesh, 12×12×12 k-mesh for the density of states, spin-polarised): 21 s on 4 vCPUs (AMD EPYC).", "r²SCAN+SOC single point with density of states (8 atoms, 6×6×6 k-mesh, 12×12×12 k-mesh for the density of states): 39 s on 16 vCPUs (AMD EPYC).", "Together these used 1.9 vCPU-hours."]}}